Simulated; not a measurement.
{"formula": "RbMnCl3·2H2O", "space_group": "P-1", "property": "magnetic ordering temperature, exchange couplings and magnons", "method": {"name": "r²SCAN+U (U = 1.7 eV on Mn) fit to collinear orders' energies, with a classical Monte Carlo", "program": "The DFT code and UppASD 6.0.2", "known_error": "On oxides and fluorides with a U it was mostly too low, and came within a quarter of the measured ordering temperature for 7 of 9 in our first test but only 1 of 11 in a second, where it gave 0.1 to 2 times the measured one, and it was far too high for a ferromagnetic iodide."}, "notes": ["The couplings are from the energies of collinear orders, with the relaxed crystal held. 20 runs were made, in cells of up to 44 atoms. The k-meshes have 18 to 36 points.", "The magnons are from linear spin-wave theory without anisotropy.", "The Curie–Weiss temperature is much rougher than an ordering temperature, and can have the wrong sign where couplings compete.", "A coupling's neighbours are the number of such pairs that an atom of its first site has, on average.", "With the same couplings, quantum spins S would have mean-field and Curie–Weiss temperatures (S + 1)/S times as large as these classical ones.", "With a U the couplings and magnons may still be too strong. Classical spins order too low, which can hide that in the temperature.", "The remaining notes are on the crystal's structure and ground state.", "In our tests on five chlorides and bromides, the gap in r²SCAN with a U was up to 1.5 eV too narrow.", "r²SCAN+U can choose the wrong magnetic order, or give one to a crystal that really has none."], "caution": "Some of these results are doubtful; see the notes after them.", "structure": {"cell": {"a": 6.579, "b": 7.024, "c": 8.997, "alpha": 91.91, "beta": 108.27, "gamma": 113.06}, "sites": [["Rb", "2i", 0.24, 0.0642, 0.3291], ["Mn", "2i", 0.4989, 0.3309, 0.8308], ["O", "2i", 0.2487, 0.7523, 0.999], ["O", "2i", 0.2439, 0.4251, 0.6701], ["H", "2i", 0.0866, 0.7164, 0.9907], ["H", "2i", 0.1239, 0.4544, 0.694], ["H", "2i", 0.2491, 0.4735, 0.5704], ["H", "2i", 0.2687, 0.8158, 0.9065], ["Cl", "2i", 0.2601, 0.5801, 0.3465], ["Cl", "2i", 0.2545, 0.2816, 0.0085], ["Cl", "2i", 0.2728, 0.9533, 0.693]], "relaxed_in": "r²SCAN+U (U = 1.7 eV on Mn)", "starting_structure": "a measured one from the Crystallography Open Database"}, "values": {"neel_temperature_K": 3.8, "mean_field_temperature_K": 6.8, "curie_weiss_temperature_K": -2.3, "model_keeps_the_order": true, "magnon_bandwidth_meV": 1.0, "fastest_magnon_speed_km_per_s": 0.39, "slowest_magnon_speed_km_per_s": 0.1, "mean_spins_with_what_they_induce_μB": {"Mn": 5.0}, "chief_couplings": [{"pair": "Mn–Mn", "distance_Å": 3.79, "neighbours": 1, "spins": "parallel", "J_meV": 0.74}, {"pair": "Mn–Mn", "distance_Å": 5.64, "neighbours": 1, "spins": "parallel", "J_meV": -0.05}, {"pair": "Mn–Mn", "distance_Å": 6.49, "neighbours": 1, "spins": "opposed", "J_meV": -0.38}, {"pair": "Mn–Mn", "distance_Å": 6.58, "neighbours": 2, "spins": "opposed", "J_meV": -0.27}, {"pair": "Mn–Mn", "distance_Å": 7.02, "neighbours": 2, "spins": "parallel", "J_meV": -0.05}, {"pair": "Mn–Mn", "distance_Å": 7.06, "neighbours": 1, "spins": "parallel", "J_meV": -0.03}, {"pair": "Mn–Mn", "distance_Å": 7.44, "neighbours": 1, "spins": "opposed", "J_meV": -0.1}, {"pair": "Mn–Mn", "distance_Å": 7.51, "neighbours": 2, "spins": "opposed", "J_meV": -0.08}]}, "measured": ["Measured on RbMnCl3(H2O)2 (α): Néel temperature 4.56 K (single crystal, NMR).", "Measured on RbMnCl3(H2O)2 (α, Pcca): Néel temperature 4.56 K (NMR)."], "ground_state": {"method": "r²SCAN+U", "program": "dft", "energy_above_hull_meV_per_atom": 0, "magnetic_order": "antiferromagnetic"}, "notes_on_the_results": {"notes": ["They are fitted to E = −Σ J e·e over pairs of unit vectors, so a positive J favours parallel spins. There are 9 couplings, out to 7.5 Å, which take in those of longer bonds. Of the couplings, 1 is too small to tell from none, and taken as none. The fit misses the energies by 0.02 meV per spin, where those energies span 1.6 meV per spin. So large a misfit could hide weak couplings that matter, so the results are rough.", "All of one atom's couplings add up to: Mn +1.75 meV. In such a sum each counts as positive where it favours this order. In the model, parallel spins lie 1.2 meV per spin above this order, with the structure held.", "In the model this order is stable against every small turn, so no spiral, canting or other order lies lower."]}, "run_times": {"this_property": ["r²SCAN+U single point, 20 runs (spin-polarised): from 8 s (22 atoms, 36 k-points) to 24 s (44 atoms, 18 k-points) on 16 vCPUs (AMD EPYC), summing to 5.4 min.", "UppASD, classical Heisenberg Monte Carlo temperature scan with the model's ground state and spin waves (4 spins and 22 couplings per cell, supercells of some thousands of spins): 17 s on 16 vCPUs (Intel Xeon).", "Together these used 91 vCPU-minutes."]}}